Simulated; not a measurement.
{"series": "Al adatoms at steps of Cu", "what_changes": "the step", "about": "These values are gathered from the members' own records, and the series may have further members that aren't given here. A pair of members is compared in the methods that have both. The methods disagree on it if two put it in opposite orders, each by more than any stated margin, and it's otherwise too close to tell if one is within that margin. Signs are counted likewise. A percentage is null where the mean size is within the margin. Agreement between methods doesn't show that they're right.", "quantities": [{"quantity": "barrier for hopping along the step's foot, in eV", "methods_and_checks": ["Plane-wave PAW in the DFT code. Sites and paths were searched on a learned potential that was corrected to each member's first method, and were converged in every semilocal one, while any hybrid's values are single points. The steps lie only four to six rows apart, and wider terraces weren't tried. That, the slab's thinness and its k-mesh can each move a small value by a large part of itself. A barrier for hopping is the highest saddle on the lowest route that was found from the adatom's lowest site to a copy of it, less that site's energy. Against 5 measured barriers along steps, r²SCAN+rVV10's median error is 35% (0.27 eV), and against 10 measured Ehrlich–Schwoebel barriers it is 0.15 eV (120% of their mean size), with 0.68 eV the worst. PBEsol's are 39% and 136%, and RPBE's 30% and 98%. Always guessing the median measured value would err by 18% and 0.05 eV (44%), so both miss our marks. It was noticed afterwards that one measured descent probably counts from a trap at the step's brink. Counted so, r²SCAN+rVV10's median error falls to 0.10 eV (85%), which still misses. Real steps have kinks, at which descent can be easier."], "members": [{"member": "a B step (with a triangular microfacet) of Cu(111)", "note": "Its own record lists a doubt, and the adatom is only metastable on the surface.", "r²SCAN+rVV10": 0.305, "PBEsol": 0.3, "RPBE": 0.273}, {"member": "a close-packed step of Cu(100)", "r²SCAN+rVV10": 0.356, "PBEsol": 0.345, "RPBE": 0.314}, {"member": "an A step (with a square microfacet) of Cu(111)", "r²SCAN+rVV10": 0.342, "PBEsol": 0.333, "RPBE": 0.314}], "agreement": {"margin": 0.02, "all methods": {"on_each_member's_sign": {"agree": 3, "disagree": 0}, "on_each_pair's_order": {"agree": 2, "disagree": 0, "too_close_to_tell": 1}}, "PBEsol against r²SCAN+rVV10": {"on_each_member's_sign": {"agree": 3, "disagree": 0}, "on_each_pair's_order": {"agree": 2, "disagree": 0, "too_close_to_tell": 1}, "mean_difference": -0.00833, "mean_absolute_difference_as_percent_of_the_mean_size": 2.5, "mean_absolute_difference_in_changes_between_members_as_percent_of_their_mean_size": 11.8}, "RPBE against r²SCAN+rVV10": {"on_each_member's_sign": {"agree": 3, "disagree": 0}, "on_each_pair's_order": {"agree": 2, "disagree": 0, "too_close_to_tell": 1}, "mean_difference": -0.034, "mean_absolute_difference_as_percent_of_the_mean_size": 10.2, "mean_absolute_difference_in_changes_between_members_as_percent_of_their_mean_size": 27.5}}}, {"quantity": "Ehrlich–Schwoebel barrier, by a hop, in eV", "methods_and_checks": ["Plane-wave PAW in the DFT code. Sites and paths were searched on a learned potential that was corrected to each member's first method, and were converged in every semilocal one, while any hybrid's values are single points. The steps lie only four to six rows apart, and wider terraces weren't tried. That, the slab's thinness and its k-mesh can each move a small value by a large part of itself. An Ehrlich–Schwoebel barrier is the descent's saddle less that of the terrace's hop. Against 5 measured barriers along steps, r²SCAN+rVV10's median error is 35% (0.27 eV), and against 10 measured Ehrlich–Schwoebel barriers it is 0.15 eV (120% of their mean size), with 0.68 eV the worst. PBEsol's are 39% and 136%, and RPBE's 30% and 98%. Always guessing the median measured value would err by 18% and 0.05 eV (44%), so both miss our marks. It was noticed afterwards that one measured descent probably counts from a trap at the step's brink. Counted so, r²SCAN+rVV10's median error falls to 0.10 eV (85%), which still misses. Real steps have kinks, at which descent can be easier."], "members": [{"member": "a B step (with a triangular microfacet) of Cu(111)", "note": "Its own record lists a doubt, and the adatom is only metastable on the surface.", "r²SCAN+rVV10": 0.452, "PBEsol": 0.449, "RPBE": 0.382}, {"member": "a close-packed step of Cu(100)", "r²SCAN+rVV10": 0.293, "PBEsol": 0.297, "RPBE": 0.231}, {"member": "an A step (with a square microfacet) of Cu(111)", "r²SCAN+rVV10": 0.418, "PBEsol": 0.413, "RPBE": 0.347}], "agreement": {"margin": 0.02, "all methods": {"on_each_member's_sign": {"agree": 3, "disagree": 0}, "on_each_pair's_order": {"agree": 3, "disagree": 0}}, "PBEsol against r²SCAN+rVV10": {"on_each_member's_sign": {"agree": 3, "disagree": 0}, "on_each_pair's_order": {"agree": 3, "disagree": 0}, "mean_difference": -0.00133, "mean_absolute_difference_as_percent_of_the_mean_size": 1.0, "mean_absolute_difference_in_changes_between_members_as_percent_of_their_mean_size": 5.7}, "RPBE against r²SCAN+rVV10": {"on_each_member's_sign": {"agree": 3, "disagree": 0}, "on_each_pair's_order": {"agree": 3, "disagree": 0}, "mean_difference": -0.0677, "mean_absolute_difference_as_percent_of_the_mean_size": 17.5, "mean_absolute_difference_in_changes_between_members_as_percent_of_their_mean_size": 5.7}}}, {"quantity": "Ehrlich–Schwoebel barrier, by exchange, in eV", "methods_and_checks": ["Plane-wave PAW in the DFT code. Sites and paths were searched on a learned potential that was corrected to each member's first method, and were converged in every semilocal one, while any hybrid's values are single points. The steps lie only four to six rows apart, and wider terraces weren't tried. That, the slab's thinness and its k-mesh can each move a small value by a large part of itself. An Ehrlich–Schwoebel barrier is the descent's saddle less that of the terrace's hop. Against 5 measured barriers along steps, r²SCAN+rVV10's median error is 35% (0.27 eV), and against 10 measured Ehrlich–Schwoebel barriers it is 0.15 eV (120% of their mean size), with 0.68 eV the worst. PBEsol's are 39% and 136%, and RPBE's 30% and 98%. Always guessing the median measured value would err by 18% and 0.05 eV (44%), so both miss our marks. It was noticed afterwards that one measured descent probably counts from a trap at the step's brink. Counted so, r²SCAN+rVV10's median error falls to 0.10 eV (85%), which still misses. Real steps have kinks, at which descent can be easier."], "members": [{"member": "a B step (with a triangular microfacet) of Cu(111)", "note": "Its own record lists a doubt, and the adatom is only metastable on the surface.", "r²SCAN+rVV10": 0.0, "PBEsol": 0.0, "RPBE": -0.028}, {"member": "a close-packed step of Cu(100)", "r²SCAN+rVV10": -0.067, "PBEsol": -0.063, "RPBE": -0.145}, {"member": "an A step (with a square microfacet) of Cu(111)", "r²SCAN+rVV10": 0.097, "PBEsol": 0.102, "RPBE": 0.039}], "agreement": {"margin": 0.02, "all methods": {"on_each_member's_sign": {"agree": 2, "disagree": 0, "too_close_to_tell": 1}, "on_each_pair's_order": {"agree": 3, "disagree": 0}}, "PBEsol against r²SCAN+rVV10": {"on_each_member's_sign": {"agree": 2, "disagree": 0, "too_close_to_tell": 1}, "on_each_pair's_order": {"agree": 3, "disagree": 0}, "mean_difference": 0.003, "mean_absolute_difference_as_percent_of_the_mean_size": 5.5, "mean_absolute_difference_in_changes_between_members_as_percent_of_their_mean_size": 3.0}, "RPBE against r²SCAN+rVV10": {"on_each_member's_sign": {"agree": 2, "disagree": 0, "too_close_to_tell": 1}, "on_each_pair's_order": {"agree": 3, "disagree": 0}, "mean_difference": -0.0547, "mean_absolute_difference_as_percent_of_the_mean_size": 100.0, "mean_absolute_difference_in_changes_between_members_as_percent_of_their_mean_size": 30.5}}}, {"quantity": "energy at the step's foot, from the terrace, in eV", "methods_and_checks": ["Plane-wave PAW in the DFT code. Sites and paths were searched on a learned potential that was corrected to each member's first method, and were converged in every semilocal one, while any hybrid's values are single points. The steps lie only four to six rows apart, and wider terraces weren't tried. That, the slab's thinness and its k-mesh can each move a small value by a large part of itself. It is negative where the step's foot binds the adatom more strongly than the terrace does. It wasn't checked against measurements."], "members": [{"member": "a B step (with a triangular microfacet) of Cu(111)", "note": "Its own record lists a doubt, and the adatom is only metastable on the surface.", "r²SCAN+rVV10": -0.885, "PBEsol": -0.876, "RPBE": -0.743}, {"member": "a close-packed step of Cu(100)", "r²SCAN+rVV10": -0.506, "PBEsol": -0.498, "RPBE": -0.413}, {"member": "an A step (with a square microfacet) of Cu(111)", "r²SCAN+rVV10": -0.845, "PBEsol": -0.843, "RPBE": -0.719}], "agreement": {"margin": 0.02, "all methods": {"on_each_member's_sign": {"agree": 3, "disagree": 0}, "on_each_pair's_order": {"agree": 3, "disagree": 0}}, "PBEsol against r²SCAN+rVV10": {"on_each_member's_sign": {"agree": 3, "disagree": 0}, "on_each_pair's_order": {"agree": 3, "disagree": 0}, "mean_difference": 0.00633, "mean_absolute_difference_as_percent_of_the_mean_size": 0.8, "mean_absolute_difference_in_changes_between_members_as_percent_of_their_mean_size": 1.8}, "RPBE against r²SCAN+rVV10": {"on_each_member's_sign": {"agree": 3, "disagree": 0}, "on_each_pair's_order": {"agree": 3, "disagree": 0}, "mean_difference": 0.12, "mean_absolute_difference_as_percent_of_the_mean_size": 16.1, "mean_absolute_difference_in_changes_between_members_as_percent_of_their_mean_size": 12.9}}}, {"quantity": "adsorption energy at the step's foot, in eV", "methods_and_checks": ["Plane-wave PAW in the DFT code. Sites and paths were searched on a learned potential that was corrected to each member's first method, and were converged in every semilocal one, while any hybrid's values are single points. The steps lie only four to six rows apart, and wider terraces weren't tried. That, the slab's thinness and its k-mesh can each move a small value by a large part of itself. An adsorption energy is from the clean slab and the free atom, and is negative where the atom binds. Against 26 measured adsorption energies of metal atoms, nearly all on metals, r²SCAN+rVV10's median error is 26% (0.53 eV; always guessing the measured median gives 15%), and it binds too strongly in 21. That misses our mark of 10%."], "members": [{"member": "a B step (with a triangular microfacet) of Cu(111)", "note": "Its own record lists a doubt, and the adatom is only metastable on the surface.", "r²SCAN+rVV10": -4.278, "PBEsol": -4.341, "RPBE": -3.462}, {"member": "a close-packed step of Cu(100)", "r²SCAN+rVV10": -4.234, "PBEsol": -4.293, "RPBE": -3.413}, {"member": "an A step (with a square microfacet) of Cu(111)", "r²SCAN+rVV10": -4.246, "PBEsol": -4.302, "RPBE": -3.426}], "agreement": {"margin": 0.02, "all methods": {"on_each_member's_sign": {"agree": 3, "disagree": 0}, "on_each_pair's_order": {"agree": 2, "disagree": 0, "too_close_to_tell": 1}}, "PBEsol against r²SCAN+rVV10": {"on_each_member's_sign": {"agree": 3, "disagree": 0}, "on_each_pair's_order": {"agree": 2, "disagree": 0, "too_close_to_tell": 1}, "mean_difference": -0.0593, "mean_absolute_difference_as_percent_of_the_mean_size": 1.4, "mean_absolute_difference_in_changes_between_members_as_percent_of_their_mean_size": 15.9}, "RPBE against r²SCAN+rVV10": {"on_each_member's_sign": {"agree": 3, "disagree": 0}, "on_each_pair's_order": {"agree": 2, "disagree": 0, "too_close_to_tell": 1}, "mean_difference": 0.819, "mean_absolute_difference_as_percent_of_the_mean_size": 19.3, "mean_absolute_difference_in_changes_between_members_as_percent_of_their_mean_size": 11.4}}}]}